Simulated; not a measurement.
{"formula": "La2YAl2", "space_group": "Immm", "property": "plasma frequency and Fermi velocity", "method": {"name": "r²SCAN", "program": "The DFT code and BoltzTraP2 26.3.1", "known_error": "In our tests on 28 metals, its plasma frequencies missed the measured ones by 13% in the median and were mostly too high, most of all in the magnets Fe and FeSn, at 1.7 and 2.6 times the measured."}, "notes": ["BoltzTraP2 interpolated the bands from 268 irreducible k-points. The sums over the Fermi surface are at 300 K, without spin–orbit coupling. The plasma frequency is Drude's, unscreened. All electrons are taken to have one mean free path λ, which isn't calculated. Correlations that make electrons heavier are left out."], "values": {"plasma_frequency_eV": 3.13, "rms_fermi_velocity_1e5_m_per_s": 4.27, "resistivity_times_mean_free_path_1e-16_ohm_m2": 22.2, "lowest_plasma_frequency_eV": 2.74, "highest_plasma_frequency_eV": 3.32, "resistivity_times_mean_free_path_along_best_axis_1e-16_ohm_m2": 19.7, "resistivity_times_mean_free_path_along_worst_axis_1e-16_ohm_m2": 28.6}, "structure": {"cell": {"a": 5.085, "b": 6.973, "c": 8.03}, "sites": [["La", "4i", 0, 0, 0.3057], ["Y", "2b", 0, 0.5, 0.5], ["Al", "4g", 0, 0.3039, 0]], "relaxed_in": "r²SCAN", "starting_structure": "a calculated one from the Alexandria database"}, "ground_state": {"method": "r²SCAN", "program": "dft", "energy_above_hull_meV_per_atom": 42, "magnetic_order": "none"}, "notes_on_the_results": {"notes": ["The plasma frequency is 3.32 eV along b, 3.29 along a and 2.74 along c, with a root mean square of 3.13. On their own k-mesh, these sums have 0.58 states per eV and atom at the Fermi level.", "The resistivity times λ is 19.7 × 10⁻¹⁶ Ω m² along b, 20.3 along a and 28.6 along c, with a harmonic mean of 22.2."]}, "run_times": {"this_property": ["r²SCAN single point with band energies, 2 runs (5 atoms, 360 k-points): 13 s (bands at 106 k-points) and 22 s (bands at 268 k-points) on 4 vCPUs.", "r²SCAN single point with band energies (5 atoms, 360 k-points, bands at 320 k-points): 12 s on 16 vCPUs (AMD EPYC).", "BoltzTraP2, band interpolation and Boltzmann transport, 2 runs (5 atoms, 5 bands): 3 s (106 irreducible k-points) and 4 s (268 irreducible k-points) on 4 vCPUs (AMD EPYC).", "Together these used 6.0 vCPU-minutes."]}}